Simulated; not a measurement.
{"formula": "HoPdAl", "space_group": "Pnma", "property": "plasma frequency and Fermi velocity", "method": {"name": "r²SCAN", "program": "Our DFT code and BoltzTraP2 26.3.1", "known_error": "In our tests on 28 metals, its plasma frequencies missed the measured ones by 13% in the median and were mostly too high, most of all in the magnets Fe and FeSn, at 1.7 and 2.6 times the measured."}, "notes": ["BoltzTraP2 interpolated the bands from 1001 irreducible k-points. The sums over the Fermi surface are at 300 K, without spin–orbit coupling. The plasma frequency is Drude's, unscreened. All electrons are taken to have one mean free path λ, which isn't calculated. Correlations that make electrons heavier are left out.", "The remaining notes are on the crystal's structure and ground state.", "Ho is calculated as trivalent, with its 4f electrons held in the core, so their moment and levels are left out. Its PAW file is pslibrary's, regenerated with an added f projector that was set by agreement with VASP."], "caution": "The crystal's structure or ground state is in some doubt; see the notes after the results.", "structure": {"cell": {"a": 6.84, "b": 4.408, "c": 7.732}, "sites": [["Ho", "4c", 0.0341, 0.25, 0.1795], ["Pd", "4c", 0.2697, 0.25, 0.8808], ["Al", "4c", 0.1418, 0.25, 0.5616]], "relaxed_in": "r²SCAN", "starting_structure": "a calculated one from the Materials Project"}, "values": {"plasma_frequency_eV": 3.58, "rms_fermi_velocity_1e5_m_per_s": 4.83, "resistivity_times_mean_free_path_1e-16_ohm_m2": 19.8, "lowest_plasma_frequency_eV": 2.81, "highest_plasma_frequency_eV": 4.1, "resistivity_times_mean_free_path_along_best_axis_1e-16_ohm_m2": 15.9, "resistivity_times_mean_free_path_along_worst_axis_1e-16_ohm_m2": 26.8}, "ground_state": {"method": "r²SCAN", "program": "our DFT code", "energy_above_hull_meV_per_atom": 0, "magnetic_order_without_4f_moments": "none"}, "notes_on_the_results": {"notes": ["The plasma frequency is 4.10 eV along b, 3.72 along a and 2.81 along c, with a root mean square of 3.58. On their own k-mesh, these sums have 0.41 states per eV and atom at the Fermi level.", "The resistivity times λ is 15.9 × 10⁻¹⁶ Ω m² along b, 19.6 along a and 26.8 along c, with a harmonic mean of 19.8.", "The remaining notes are on the crystal's structure and ground state.", "Learned potentials relaxed some other structures of this formula and put them higher, and DFT didn't calculate them, so one may still be lower."]}, "run_times": {"this_property": ["Our DFT code, r²SCAN single point with band energies, 7 runs (12 atoms, 180 k-points): from 11 s (bands at 69 k-points) to 35 s (bands at 1,001 k-points) on 16 vCPUs (AMD EPYC), summing to 2.1 min.", "BoltzTraP2, band interpolation and Boltzmann transport, 4 runs (12 atoms, 8 bands): from 4 s (69 irreducible k-points) to 12 s (1,001 irreducible k-points) on 4 vCPUs (AMD EPYC), summing to 28 s.", "Together these used 35 vCPU-minutes."]}}